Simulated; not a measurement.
{"formula": "Mn2B", "space_group": "Fddd", "property": "relaxed structure and formation energy", "method": {"name": "r²SCAN", "program": "dft", "known_error": "On magnetic metals in our tests, it missed measured formation enthalpies by 0.08 eV per atom and volumes by 2% on average."}, "notes": ["A learned potential took the relaxation's first steps, and DFT finished it. No distortion of lower symmetry was looked for, except any that an order of spins or orbitals brings, so the crystal may be unstable against one.", "The hull is built from a list of measured and predicted phases of these elements, in the same method. Most of those were relaxed by a learned potential and then loosely by DFT, which in a few left the potential's cell as it was.", "In our tests the cohesive energies of 22 transition metals missed by 0.4 eV per atom on average, and a compound carries its elements' errors in proportion.", "A label such as Mn1 counts that element's sites, in the structure's order.", "The formation energy is relative to antiferromagnetic δ-Mn (lower in r²SCAN than its usual form) and α-rhombohedral B.", "r²SCAN can give a metal moments that are too large, or that the real one lacks, and can choose the wrong order."], "caution": "Some of these results are doubtful; see the notes after them.", "structure": {"origin_choice": 2, "cell": {"a": 4.151, "b": 7.273, "c": 14.563}, "sites": [["Mn", "16f", 0.125, 0.2936, 0.125], ["Mn", "16g", 0.125, 0.125, 0.5436], ["B", "16g", 0.125, 0.125, 0.0003]], "relaxed_in": "r²SCAN", "before_relaxation": {"source": "a calculated one from the Open Quantum Materials Database", "space_group": "Fddd", "origin_choice": 2, "cell": {"a": 4.13, "b": 7.135, "c": 14.279}, "sites": [["Mn", "16f", 0.125, 0.297, 0.125], ["Mn", "16g", 0.125, 0.125, 0.5444], ["B", "16g", 0.125, 0.125, 0.001]]}}, "values": {"formation_energy_eV_per_atom": -0.276, "energy_above_hull_meV_per_atom": 37, "cohesive_energy_eV_per_atom": 4.49, "band_gap_eV": 0.0, "states_at_fermi_level_per_eV_per_atom": 0.22, "unenhanced_sommerfeld_coefficient_mJ_per_K2_per_mol_of_atoms": 0.52, "density_g_per_cm3": 7.29, "volume_Å3_per_atom": 9.16, "magnetic_order": "antiferromagnetic", "kind_of_order_is_decided_in_this_method": true, "net_moment_μB_per_formula_unit": 0.0, "dimensions_of_bonding": 3, "is_polar": false, "nearest_neighbours_Å": {"B–B": 2.09, "Mn–B": 2.17}, "neighbours": {"Mn1": "4 B (2 at 2.18 and 2 at 2.19 Å) and 11 Mn at 2.39 to 2.73 Å", "Mn2": "4 B (2 at 2.17 and 2 at 2.19 Å) and 11 Mn at 2.37 to 2.73 Å", "B": "2 B at 2.09 Å and 8 Mn (2 at 2.17, 2 at 2.18 and 4 at 2.19 Å)"}, "lowest_mixture_of_other_formulas": [{"formula": "MnB", "space_group": "Pnma", "share_of_atoms": 0.667, "formation_energy_eV_per_atom": -0.468, "structure_is_from": "the Materials Project"}, {"formula": "Mn", "share_of_atoms": 0.333}], "energy_above_that_mixture_meV_per_atom": 37}, "measured": ["Measured on Mn2B (phase not stated): Sommerfeld coefficient 4.587 mJ/(K²·mol of atoms).", "Measured on Mn2B (phase not stated): band gap 0 eV (a metal, no gap).", "Measured: density 7.19 g/cm³ (orthorhombic, FeCrB type, single crystal, X-ray diffraction).", "Measured on Mn2B (tetragonal, I4/mcm): formation enthalpy -91.6 kJ/mol (298 K).", "Measured on Mn2B (I4/mcm): volume 9.29 Å³/atom (diffraction)."], "notes_on_the_results": {"notes": ["The states at the Fermi level are averaged over about 0.1 eV. Its bands overlap so little that this average may be what gives it most of them, so they and the Sommerfeld coefficient are only rough.", "Another structure of this formula, a measured one (COD 1511237) in space group I4/mcm, lies 8 meV per atom above the crystal.", "The relaxed crystal is itself among the listed phases, one built by analogy.", "It has no gap, as the valence and conduction bands overlap, by at least 0.19 eV."]}, "run_times": {"relaxation_and_ground_state": ["r²SCAN single point, 8 runs (12 atoms): from 25 s (480 k-points, light settings) to 2.3 min (96 k-points, spin-polarised) on 4 vCPUs, summing to 8.4 min.", "r²SCAN single point, 47 runs (spin-polarised): from 14 s (12 atoms, 384 k-points, light settings) to 5.9 min (12 atoms, 480 k-points, light settings) on 16 vCPUs, summing to 67 min.", "r²SCAN single point, 7 runs (12 atoms, 480 k-points, spin-polarised, light settings): 2.5 to 8.7 min each on 32 vCPUs, summing to 41 min.", "r²SCAN relaxation, 9 runs (12 atoms, spin-polarised): from 68 s (375 k-points, 6 steps) to 14 min (375 k-points, 13 steps) on 16 vCPUs, summing to 51 min.", "r²SCAN single point with band energies, 4 runs (12 atoms, 768 k-points, spin-polarised): from 54 s (bands at 49 k-points) to 4.6 min (bands at 551 k-points) on 16 vCPUs, summing to 11 min.", "Together these used 57 vCPU-hours."]}}